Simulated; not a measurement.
{"formula": "ScFeC2", "space_group": "P4/nmm", "property": "shifts of the vibrations at Γ with pressure", "method": {"name": "harmonic modes at Γ, from force constants by displacements in r²SCAN, in cells with 2% less and more volume, with the shape and atoms relaxed, in the same magnetic order", "program": "The DFT code, with our own scripts for the modes and their slopes", "known_error": "In our only test on a metal, Sb, the slope was nearly twice the measured one, while in 14 insulators without moments, half of 62 measured slopes, all under 10 cm⁻¹ per GPa, were met within 0.4."}, "notes": ["A Grüneisen parameter is −d ln ν/d ln V, and a slope is that times the frequency over the bulk modulus, both at zero pressure and 0 K.", "In our tests, two codes' Grüneisen parameters differed by up to 0.15 for lines above 170 cm⁻¹, and mostly by up to 0.4 for those from 90 to 150, and none under 90 was compared. For a line near 90 cm⁻¹ that pressure softens fast, they were −5.9 and −4.4.", "In our tests on 20 non-magnetic metals in r²SCAN, 1.5 times the k-points along each axis changed the highest line's Grüneisen parameter by 3% or less in 18, and by 10 and 14% in the other two.", "The k-points can move a metal's low modes far: in our tests a denser mesh raised one by half in one metal, and made a large imaginary one real in another.", "The remaining notes are on the crystal's structure and ground state.", "r²SCAN puts the magnetic metals Cr, Fe and Co too low in energy beside many of their compounds, so one that has been made can seem unstable, most of all where that element is among its competing phases.", "r²SCAN can give a metal moments that are too large, or that the real one lacks, and can choose the wrong order."], "caution": "Some of these results are doubtful; see the notes after them.", "structure": {"origin_choice": 2, "cell": {"a": 3.328, "c": 7.491}, "sites": [["Sc", "2c", 0.25, 0.25, 0.3484], ["Fe", "2a", 0.75, 0.25, 0], ["C", "2c", 0.25, 0.25, 0.6421], ["C", "2c", 0.25, 0.25, 0.8266]], "relaxed_in": "r²SCAN", "starting_structure": "a calculated one from the Materials Project"}, "values": {"highest_mode_slope_cm-1_per_GPa": 3.9, "highest_mode_gruneisen_parameter": 0.54, "least_gruneisen_parameter_of_modes_from_50_cm-1": 0.51, "modes": [{"frequency_cm-1": 122, "symmetry": "Eu", "allowed_in": "infrared", "gruneisen_parameter": 2.1, "slope_cm-1_per_GPa": 1.4, "kinetic_energy_and_motion": "Fe 48%, Sc 45%"}, {"frequency_cm-1": 202, "symmetry": "Eg", "allowed_in": "Raman", "gruneisen_parameter": 0.6, "slope_cm-1_per_GPa": 0.7, "kinetic_energy_and_motion": "Sc 87%"}, {"frequency_cm-1": 250, "symmetry": "B1g", "allowed_in": "Raman", "gruneisen_parameter": 1.28, "slope_cm-1_per_GPa": 1.8, "kinetic_energy_and_motion": "Fe 100%"}, {"frequency_cm-1": 265, "symmetry": "A2u", "allowed_in": "infrared", "gruneisen_parameter": 1.63, "slope_cm-1_per_GPa": 2.4, "kinetic_energy_and_motion": "Sc 58%, Fe 41%"}, {"frequency_cm-1": 277, "symmetry": "A1g", "allowed_in": "Raman", "gruneisen_parameter": 1.08, "slope_cm-1_per_GPa": 1.7, "kinetic_energy_and_motion": "Sc 96%"}, {"frequency_cm-1": 309, "symmetry": "Eu", "allowed_in": "infrared", "gruneisen_parameter": 2.64, "slope_cm-1_per_GPa": 4.6, "kinetic_energy_and_motion": "C 88%; stretches Fe–C"}, {"frequency_cm-1": 322, "symmetry": "Eg", "allowed_in": "Raman", "gruneisen_parameter": 1.54, "slope_cm-1_per_GPa": 2.8, "kinetic_energy_and_motion": "Fe 58%, C 37%"}, {"frequency_cm-1": 410, "symmetry": "Eg", "allowed_in": "Raman", "gruneisen_parameter": 2.36, "slope_cm-1_per_GPa": 5.5, "kinetic_energy_and_motion": "C 55%, Fe 41%; stretches Fe–C"}, {"frequency_cm-1": 464, "symmetry": "A1g", "allowed_in": "Raman", "gruneisen_parameter": 1.87, "slope_cm-1_per_GPa": 4.9, "kinetic_energy_and_motion": "C 96%; shifts C₂ groups"}, {"frequency_cm-1": 487, "symmetry": "Eu", "allowed_in": "infrared", "gruneisen_parameter": 1.21, "slope_cm-1_per_GPa": 3.3, "kinetic_energy_and_motion": "C 85%, Sc 15%; stretches Sc–C"}, {"frequency_cm-1": 508, "symmetry": "Eg", "allowed_in": "Raman", "gruneisen_parameter": 1.31, "slope_cm-1_per_GPa": 3.8, "kinetic_energy_and_motion": "C 96%; turns C₂ groups"}, {"frequency_cm-1": 519, "symmetry": "A2u", "allowed_in": "infrared", "gruneisen_parameter": 1.59, "slope_cm-1_per_GPa": 4.7, "kinetic_energy_and_motion": "C 80%; shifts C₂ groups"}, {"frequency_cm-1": 1231, "symmetry": "A2u", "allowed_in": "infrared", "gruneisen_parameter": 0.51, "slope_cm-1_per_GPa": 3.6, "kinetic_energy_and_motion": "C 100%; stretches C–C"}, {"frequency_cm-1": 1271, "symmetry": "A1g", "allowed_in": "Raman", "gruneisen_parameter": 0.54, "slope_cm-1_per_GPa": 3.9, "kinetic_energy_and_motion": "C 100%; stretches C–C"}], "bulk_modulus_GPa": 177, "percent_change_of_axes_for_1_percent_of_volume": {"a": 0.34, "c": 0.31}}, "ground_state": {"method": "r²SCAN", "program": "dft", "energy_above_hull_meV_per_atom": 39, "magnetic_order": "antiferromagnetic"}, "notes_on_the_results": {"notes": ["If it's really a metal, free electrons largely hide the infrared lines.", "A separate calculation of its harmonic spectrum, by frozen waves, found no imaginary mode at its own wavevectors.", "The remaining notes are on the crystal's structure and ground state.", "Learned potentials relaxed some other structures of this formula and put them higher, and DFT didn't calculate them, so one may still be lower."]}, "run_times": {"this_property": ["r²SCAN relaxation in a fixed cell, 5 runs (16 atoms, 512 k-points, spin-polarised): from 17 s (3 steps) to 27 s (4 steps) on 16 vCPUs (AMD EPYC), summing to 96 s.", "r²SCAN finite-difference Γ-point phonons with their ground state, 3 runs (16 atoms, 512 k-points, spin-polarised): 11 to 13 min each on 16 vCPUs (AMD EPYC), summing to 37 min.", "Together these used 10 vCPU-hours."]}}